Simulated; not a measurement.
{"formula": "Li3InF6", "space_group": "P2_1/c", "property": "spin–orbit splittings at the band edges", "method": {"name": "r²SCAN with spin–orbit coupling", "program": "dft", "known_error": "In our tests on 11 semiconductors with no atom heavier than tellurium, r²SCAN's split-off energies were typically 5% under the measured ones (in Carrier and Wei, arXiv:cond-mat/0403409), while its gaps are usually too narrow, and its spin splittings have had only one test against measurement (Sakano et al., arXiv:1205.3005)."}, "notes": ["The bands, and so the gap, were made self-consistent with spin–orbit coupling, with no atom moved.", "The crystal has an inversion, which with time reversal keeps every level twofold, so no band's spins are split.", "Coordinates of k are in the reciprocal axes of the conventional cell.", "The remaining notes are on the crystal's structure and ground state.", "The gap of a halide in r²SCAN is typically 25 to 35% too narrow, by our tests."], "structure": {"cell": {"a": 5.154, "b": 5.179, "c": 9.444, "beta": 122.43}, "sites": [["Li", "2a", 0, 0, 0], ["Li", "4e", 0.239, 0.023, 0.7333], ["In", "2d", 0.5, 0, 0.5], ["F", "4e", 0.0935, 0.1796, 0.4393], ["F", "4e", 0.2354, 0.6692, 0.4044], ["F", "4e", 0.4109, 0.1188, 0.2653]], "relaxed_in": "r²SCAN", "starting_structure": "a calculated one from the Alexandria database"}, "values": {"r²SCAN_gap_without_the_coupling_eV": 6.24, "r²SCAN_gap_with_the_coupling_eV": 6.25, "valence_top_at": "near k = (0.46, 0, −0.21)", "conduction_bottom_at": "Γ", "valence_spin_splitting_meV": 0, "valence_spin_splitting_coefficient_α_eV_Å": 0, "conduction_spin_splitting_meV": 0, "conduction_spin_splitting_coefficient_α_eV_Å": 0}, "ground_state": {"method": "r²SCAN", "program": "dft", "energy_above_hull_meV_per_atom": 43, "magnetic_order": "none"}, "notes_on_the_results": {"notes": ["Without the coupling, neither edge is a threefold level that lies clear of the other bands, so no split-off energy is given."]}, "run_times": {"this_property": ["r²SCAN+SOC single point with band energies (20 atoms, 48 k-points, with a search for the band edges over many further k-points): 6 s on 16 vCPUs (AMD EPYC)."]}}